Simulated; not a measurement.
{"formula": "Cd5Te4Se", "space_group": "P3m1", "property": "Bader charges", "method": {"name": "r²SCAN+rVV10, with Bader's analysis of the density", "program": "our DFT code", "known_error": "In our tests on over 100 crystals, our DFT code's and VASP's mean charges of an element differed by 0.01 e in the median, and by about 0.3 e at most, in perchlorates, where our DFT code's match a calculation with all the electrons."}, "notes": ["Sites are numbered by element in the order of the structure's list, and are given only where an element's atoms differ by 0.05 e or more.", "A Bader charge is not an oxidation state: in a salt it's usually smaller, and in an alloy it also counts how the atoms share the space.", "Our own script averages the atoms' charges, and gives any maximum of the density on a bond between two like atoms of a non-metal or metalloid to those atoms.", "The values leave out spin–orbit coupling.", "The remaining notes are on the crystal's structure and ground state.", "Without spin–orbit coupling, a narrow gap in r²SCAN+rVV10 of a compound of Sb, Te, Hg or Tl can be too wide as well as too narrow.", "With spin–orbit coupling a gap in r²SCAN+rVV10 is usually too narrow, so it needn't be nearer the real one than the gap without."], "caution": "The crystal's structure or ground state is in some doubt; see the notes after the results.", "structure": {"cell": {"a": 4.546, "c": 37.244}, "sites": [["Cd", "1a", 0, 0, 0], ["Cd", "1a", 0, 0, 0.1928], ["Cd", "1a", 0, 0, 0.3853], ["Cd", "1a", 0, 0, 0.5902], ["Cd", "1a", 0, 0, 0.795], ["Cd", "1b", "1/3", "2/3", 0.0901], ["Cd", "1b", "1/3", "2/3", 0.2829], ["Cd", "1b", "1/3", "2/3", 0.4877], ["Cd", "1b", "1/3", "2/3", 0.6926], ["Cd", "1b", "1/3", "2/3", 0.8973], ["Te", "1a", 0, 0, 0.1167], ["Te", "1a", 0, 0, 0.3096], ["Te", "1a", 0, 0, 0.5144], ["Te", "1a", 0, 0, 0.7192], ["Te", "1a", 0, 0, 0.9239], ["Te", "1b", "1/3", "2/3", 0.412], ["Te", "1b", "1/3", "2/3", 0.6168], ["Te", "1b", "1/3", "2/3", 0.8216], ["Se", "1b", "1/3", "2/3", 0.019], ["Se", "1b", "1/3", "2/3", 0.2118]], "relaxed_in": "r²SCAN+rVV10", "starting_structure": "a calculated one from the Alexandria database"}, "values": {"mean_charges_e": {"Cd": 0.65, "Te": -0.61, "Se": -0.82}, "charges_of_unlike_sites_e": {"Cd1": 0.79, "Cd2": 0.79, "Cd3": 0.61, "Cd4": 0.61, "Cd5": 0.61, "Cd6": 0.65, "Cd7": 0.65, "Cd8": 0.61, "Cd9": 0.61, "Cd10": 0.61}, "mean_basin_volumes_Å3": {"Cd": 24.0, "Te": 43.9, "Se": 37.2}}, "ground_state": {"method": "r²SCAN+rVV10", "program": "our DFT code", "energy_above_hull_meV_per_atom": 14, "magnetic_order": "none"}, "notes_on_the_results": {"notes": ["The remaining notes are on the crystal's structure and ground state.", "The ground state's band edges weren't searched for again with spin–orbit coupling, so its gap with that may be too wide."]}, "run_times": {"this_property": ["Our DFT code, r²SCAN+rVV10 single point with Bader charges (20 atoms, 64 k-points): 20 s on 16 vCPUs (AMD EPYC)."]}}